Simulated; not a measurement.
{"formula": "Zn2GaSbO6", "space_group": "R3", "property": "infrared spectrum", "method": {"name": "r²SCAN, from the harmonic vibrations at Γ and the Born charges", "program": "dft", "known_error": "In our tests of r²SCAN on 200 measured infrared and Raman lines of 41 crystals, half of the frequencies were within 1.6% and nine in ten within 7%, soft ones worst, but no intensity was compared with a measurement."}, "notes": ["By symmetry, the optical modes are 9A + 9E, seen in both Raman and infrared spectra.", "Only a few kinds of bond are examined in naming a mode's motion, so it may also stretch others.", "The lines are at their harmonic, transverse frequencies. Stability away from Γ wasn't calculated. Intensities are areas, averaged over directions and for a mole of the formula as it's written. A relative one has the largest as 100. Brackets give the direction of the field that is absorbed. Only the main shares of the kinetic energy are given.", "The values leave out spin–orbit coupling.", "The remaining notes are on the crystal's structure and ground state.", "The gap of an oxide of Zn, Cd, In or tetravalent Sn in r²SCAN is often half the real one."], "structure": {"cell": {"a": 5.153, "c": 13.606}, "sites": [["Zn", "3a", 0, 0, 0], ["Zn", "3a", 0, 0, 0.4988], ["Ga", "3a", 0, 0, 0.2207], ["Sb", "3a", 0, 0, 0.7173], ["O", "9b", 0.0441, 0.3502, 0.7903], ["O", "9b", 0.0438, 0.6926, 0.2902]], "relaxed_in": "r²SCAN", "starting_structure": "a calculated one from the Alexandria database"}, "values": {"infrared_active_lines": 18, "strongest_line_cm-1": 420, "its_intensity_km_per_mol": 2451, "total_intensity_km_per_mol": 6901, "highest_polar_longitudinal_frequency_cm-1": 725, "lines": [{"frequency_cm-1": 112, "symmetry": "A (∥ c)", "relative_intensity": 2, "raman_active": true, "kinetic_energy": "Zn 82%"}, {"frequency_cm-1": 143, "symmetry": "A (∥ c)", "relative_intensity": 11, "raman_active": true, "kinetic_energy": "Zn 70%, O 16%"}, {"frequency_cm-1": 170, "symmetry": "E (⊥ c)", "relative_intensity": 4, "raman_active": true, "kinetic_energy": "Zn 67%, O 29%"}, {"frequency_cm-1": 204, "symmetry": "E (⊥ c)", "relative_intensity": 1, "raman_active": true, "kinetic_energy": "Zn 56%, Ga 22%"}, {"frequency_cm-1": 235, "symmetry": "A (∥ c)", "relative_intensity": 37, "raman_active": true, "kinetic_energy": "Ga 53%, O 41%"}, {"frequency_cm-1": 237, "symmetry": "E (⊥ c)", "relative_intensity": 25, "raman_active": true, "kinetic_energy": "O 47%, Ga 34%"}, {"frequency_cm-1": 269, "symmetry": "E (⊥ c)", "relative_intensity": 1, "raman_active": true, "kinetic_energy": "O 72%"}, {"frequency_cm-1": 304, "symmetry": "E (⊥ c)", "relative_intensity": 5, "raman_active": true, "kinetic_energy": "O 44%, Zn 22%, Sb 20%"}, {"frequency_cm-1": 313, "symmetry": "A (∥ c)", "relative_intensity": 9, "raman_active": true, "kinetic_energy": "Sb 48%, O 26%, Ga 16%"}, {"frequency_cm-1": 420, "symmetry": "E (⊥ c)", "relative_intensity": 100, "raman_active": true, "kinetic_energy": "O 84%"}, {"frequency_cm-1": 421, "symmetry": "A (∥ c)", "relative_intensity": 0, "raman_active": true, "kinetic_energy": "O 99%"}, {"frequency_cm-1": 466, "symmetry": "A (∥ c)", "relative_intensity": 2, "raman_active": true, "kinetic_energy": "O 100%"}, {"frequency_cm-1": 495, "symmetry": "E (⊥ c)", "relative_intensity": 32, "raman_active": true, "kinetic_energy": "O 94%", "motion": "stretches Ga–O and Sb–O"}, {"frequency_cm-1": 537, "symmetry": "A (∥ c)", "relative_intensity": 4, "raman_active": true, "kinetic_energy": "O 99%"}, {"frequency_cm-1": 549, "symmetry": "E (⊥ c)", "relative_intensity": 2, "raman_active": true, "kinetic_energy": "O 99%", "motion": "stretches Sb–O"}, {"frequency_cm-1": 611, "symmetry": "A (∥ c)", "relative_intensity": 26, "raman_active": true, "kinetic_energy": "O 94%", "motion": "stretches Sb–O"}, {"frequency_cm-1": 666, "symmetry": "E (⊥ c)", "relative_intensity": 19, "raman_active": true, "kinetic_energy": "O 96%", "motion": "stretches Sb–O and Ga–O"}, {"frequency_cm-1": 717, "symmetry": "A (∥ c)", "relative_intensity": 0, "raman_active": true, "kinetic_energy": "O 100%", "motion": "stretches Sb–O and Ga–O"}]}, "ground_state": {"method": "r²SCAN", "program": "dft", "energy_above_hull_meV_per_atom": 42, "magnetic_order": "none"}, "notes_on_the_results": {"notes": ["The Born charges, as means over directions and each element's atoms, are 2.31 for Zn, 3.59 for Ga, 4.72 for Sb and −2.15 for O. A line's dipole needn't follow from the mean Born charges, since their principal values run from −2.81 to −1.61 for O."]}, "run_times": {"this_property": ["r²SCAN DFPT Γ-point phonons, permittivity and Born charges with their ground state (10 atoms, 162 k-points, further k-points of its own for the field's response): 39 s on 16 vCPUs (Intel Xeon)."]}}